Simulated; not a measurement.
{"formula": "ZrPtSi", "space_group": "Pnma", "property": "orbital make-up of the electronic states", "method": {"name": "r²SCAN, with Löwdin's projections of the states", "program": "our DFT code", "known_error": "In our tests on 61 crystals, our DFT code and VASP agreed within 0.05 eV on a centre and 1 point on a share nine times in ten, but another choice of orbitals often changes a share by 10 to 60% of itself, and typically moves a centre by 0.1 eV, or by 0.3 for an early metal's d and 0.7 for a metal's p."}, "notes": ["Our DFT code projects the states on free atoms' orbitals, made orthogonal by Löwdin's method, and our own script averages over energy, so counts and shares are approximate.", "A shell's centre is the mean energy of the middle 80% of its filled states, over all its element's atoms, and its marks are the means around their 10% and 90% points. Its count includes its share of the bonds, so a formally empty shell has one too.", "Energies are from the Fermi level, and states are counted down to −12 eV, or −17 for Zr 4d and Si 3p. A shell may have gaps between its marks, so its centre is a mean and needn't be a level. Weight in a distant band can pull a mark far out, and the centre too.", "Densities of states are of both spins, and are converged to about 5%, except beside narrow peaks and in dips. Those at the Fermi level are averaged over about 0.1 eV, so beside a steep edge they take in its tail.", "The rest of the states lies in shells that aren't named, such as most elements' outer s, or in no orbital, as between the atoms. Most metals' empty p shells aren't projected on, so their neighbours' counts and shares take in part of that weight.", "These states are calculated without spin–orbit coupling, which would split Pt 5d."], "structure": {"cell": {"a": 6.629, "b": 3.912, "c": 7.566}, "sites": [["Zr", "4c", 0.024, 0.25, 0.178], ["Pt", "4c", 0.1453, 0.25, 0.5647], ["Si", "4c", 0.2641, 0.25, 0.8785]], "relaxed_in": "r²SCAN", "starting_structure": "a measured one from the Crystallography Open Database"}, "values": {"filled_shells": {"Zr 4d": {"electrons_per_atom": 3.1, "centre_eV": -2.67, "lower_mark_eV": -7.1, "upper_mark_eV": -0.5}, "Pt 5d": {"electrons_per_atom": 8.9, "centre_eV": -4.49, "lower_mark_eV": -6.5, "upper_mark_eV": -2.2}, "Si 3p": {"electrons_per_atom": 3.0, "centre_eV": -4.03, "lower_mark_eV": -6.8, "upper_mark_eV": -1.1}}, "states_at_the_fermi_level_per_eV_per_atom": 0.085, "mean_states_per_eV_per_atom_in_ranges_from_the_fermi_level": {"−1.5 to 0 eV": 0.51, "−0.3 to 0 eV": 0.24, "0 to 0.3 eV": 0.082, "0 to 1.5 eV": 0.44}, "shares_at_the_fermi_level_percent": {"Zr 4d": 62, "Pt 5d": 20, "Si 3p": 12, "the rest": 6}, "states_at_the_fermi_level_per_eV_per_atom_of_its_element": {"Zr 4d": 0.16, "Pt 5d": 0.051, "Si 3p": 0.031}}, "ground_state": {"method": "r²SCAN", "program": "our DFT code", "energy_above_hull_meV_per_atom": 0, "magnetic_order": "none"}, "notes_on_the_results": {"notes": ["Within 1.5 eV of the Fermi level the density of states, per eV and atom and averaged over about 0.1 eV, is highest (0.78) at −0.75 eV. Within 1.5 eV of the Fermi level it is lowest (0.063) at +0.05 eV."]}, "run_times": {"this_property": ["Our DFT code, r²SCAN single point with density of states (12 atoms, 270 k-points, 1,530-point k-mesh for the density of states): 36 s on 16 vCPUs (AMD EPYC)."]}}